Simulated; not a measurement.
{"formula": "Ta3WMn2", "space_group": "P4/mmm", "property": "Bader charges", "method": {"name": "r²SCAN, with Bader's analysis of the density", "program": "our DFT code", "known_error": "In our tests on over 100 crystals, our DFT code's and VASP's mean charges of an element differed by 0.01 e in the median, and by about 0.3 e at most, in perchlorates, where our DFT code's match a calculation with all the electrons."}, "notes": ["A Bader charge is not an oxidation state: in a salt it's usually smaller, and in an alloy it also counts how the atoms share the space.", "Our own script averages the atoms' charges, and gives any maximum of the density on a bond between two like atoms of a non-metal or metalloid to those atoms.", "Electrons between the atoms, as in an electride, count as an atom's unless the density has a maximum there.", "The values leave out spin–orbit coupling."], "values": {"mean_charges_e": {"Ta": 0.73, "W": -0.78, "Mn": -0.7}, "mean_basin_volumes_Å3": {"Ta": 14.7, "W": 18.4, "Mn": 14.1}}, "structure": {"cell": {"a": 3.107, "c": 9.389}, "sites": [["Ta", "1a", 0, 0, 0], ["Ta", "2g", 0, 0, 0.3224], ["W", "1d", 0.5, 0.5, 0.5], ["Mn", "2h", 0.5, 0.5, 0.1601]], "relaxed_in": "r²SCAN", "starting_structure": "a calculated one from the Alexandria database"}, "ground_state": {"method": "r²SCAN", "program": "our DFT code", "energy_above_hull_meV_per_atom": 57, "magnetic_order": "none"}, "run_times": {"this_property": ["Our DFT code, r²SCAN single point with Bader charges (6 atoms, 968 k-points): 29 s on 4 vCPUs (AMD EPYC)."]}}